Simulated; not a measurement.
{"formula": "KCuFeCl5", "space_group": "C2/c", "property": "effective masses", "method": {"name": "r²SCAN+U+rVV10 without spin–orbit coupling or phonons, as the bare bands' conductivity masses, averaged over each edge's carriers at 300 K", "program": "The DFT code and BoltzTraP2 26.3.1"}, "notes": ["A carrier's mass is the harmonic mean over directions.", "The distance to the next band is the least at one k-point, among the states within 0.1 eV of the edge.", "A density-of-states mass is that of one band with both spins which would hold as many carriers.", "The moments are held in their order, which a real crystal may have lost at 300 K. Another order, even of nearly the same energy, can halve or double a heavy mass.", "These masses can depend strongly on the U, and with the same U two codes differed by a quarter in one of our tests. Real carriers in such a crystal may hop as small polarons, which are left out.", "Coordinates of k are in the reciprocal axes of the conventional cell.", "The remaining notes are on the crystal's structure and ground state.", "r²SCAN binds monovalent Cu in halides too weakly against divalent Cu and the metal, by 0.3 to 0.5 eV for each Cu atom in our tests against measurement. So it makes the real CuCl, CuBr and CuI unstable, and halides with less Cu too stable.", "r²SCAN+U+rVV10 can choose the wrong magnetic order, or give one to a crystal that really has none."], "caution": "Some of these results are doubtful; see the notes after them.", "structure": {"cell": {"a": 8.625, "b": 11.256, "c": 8.481, "beta": 108.15}, "sites": [["K", "4e", 0, 0.353, 0.25], ["Cu", "4a", 0, 0, 0], ["Fe", "4e", 0, 0.6956, 0.25], ["Cl", "4e", 0, 0.0738, 0.25], ["Cl", "8f", 0.1226, 0.1809, 0.6085], ["Cl", "8f", 0.172, 0.4162, 0.9528]], "relaxed_in": "r²SCAN+U+rVV10 (U = 2.5 eV on Fe)", "starting_structure": "a calculated one from the Alexandria database"}, "values": {"electron_mass_mₑ": 3.1, "electron_masses_by_direction_mₑ": {"at 2° from c": 1.3, "along b": 8.1, "at 2° from the normal to the bc plane": 14}, "electron_density_of_states_mass_mₑ": 2.5, "effective_density_of_conduction_states_at_300_K_per_cm3": 9.8e+19, "conduction_bottom_at": "zone-boundary point k = (0, 1, 0)", "distance_to_the_next_conduction_band_of_its_spin_eV": 0.36, "distance_to_the_conduction_bottom_of_the_other_spin_eV": 3.57, "hole_mass_mₑ": 2.4, "hole_masses_by_direction_mₑ": {"at 12° from c": 1.6, "along b": 2.3, "at 12° from the normal to the bc plane": 6.4}, "hole_density_of_states_mass_mₑ": 2.2, "effective_density_of_valence_states_at_300_K_per_cm3": 8.4e+19, "valence_top_at": "near k = (0.37, 0, 0.09)", "distance_to_the_next_valence_band_of_its_spin_eV": 0.3, "distance_to_the_valence_top_of_the_other_spin_eV": 0.38}, "ground_state": {"method": "r²SCAN+U+rVV10", "program": "dft", "energy_above_hull_meV_per_atom": 49, "magnetic_order": "ferromagnetic", "kind_of_order_is_decided_in_this_method": false}, "notes_on_the_results": {"notes": ["The gap of these bands, 0.33 eV, is well under HSE06's, 0.88, but HSE06 can overstate the gaps of such compounds, so either may be the nearer.", "The real crystal may be a metal, without these band edges.", "The remaining notes are on the crystal's structure and ground state.", "The magnetic order is undecided, since the lowest states are too close to rank with confidence.", "The gap depends on the order: in r²SCAN+U+rVV10 and on the same k-points, another state, with opposed spins and no net moment, has a gap that is 0.10 eV wider.", "The crystal has moments on Cu, which has no U, and in our tests on such compounds the gap in r²SCAN+U+rVV10 was typically a third of HSE06's."], "on_the_method": {"known_error": "We have no test on magnets or on bands as narrow as its electrons', whose masses depend strongly on the functional and the U, and whose real carriers often hop as small polarons."}}, "run_times": {"this_property": ["r²SCAN+U+rVV10 single point with band energies, 6 runs (16 atoms, 144 k-points, spin-polarised): from 29 s (bands at 1 k-point) to 2.5 min (bands at 320 k-points) on 16 vCPUs (Intel Xeon), summing to 8.2 min.", "BoltzTraP2, band interpolation and Boltzmann transport (16 atoms, 5 bands, 548 irreducible k-points): 6 s on 4 vCPUs (AMD EPYC).", "Together these used 2.2 vCPU-hours."]}}